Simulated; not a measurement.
{"formula": "Li2IrO3", "space_group": "C2/m", "property": "the optical frequencies, with the atoms that move in each", "method": {"name": "lattice dynamics at Γ, starting from the crystal as relaxed in BEEF-vdW", "program": "VASP 6.6.1", "run_in": "BEEF-vdW", "as_run": ["VASP calculated the vibrations at Γ from displacements in BEEF-vdW, for the relaxed crystal, in its magnetic order."], "in_general": "The harmonic frequencies at the zone centre of the primitive cell are calculated in the ground state's own method and magnetic order, for a metal or an insulator. They leave out the longitudinal shift, anharmonicity and the rest of the zone, so they can't show that a crystal is stable. Against 15 or more crystals' measurements, r²SCAN's and HSE06's highest frequency was typically 2 or 3% off, more if soft. Our DFT code gives the force constants, or VASP the forces on displaced atoms, from which our own scripts take them. The scripts impose the crystal's symmetry and the acoustic sum rule, and find the modes.", "caveats": ["The ground state's runs didn't search the filling of the open d or f shell, so a state of lower energy, perhaps with a gap, may have been missed."]}, "notes": ["VASP calculated the vibrations at Γ from displacements in BEEF-vdW, for the relaxed crystal, in its magnetic order."], "values": {"lowest_optical_vibration_at_Γ_in_cm⁻¹": 73, "highest_vibration_at_Γ_without_the_longitudinal_shift_in_cm⁻¹": 575}, "structure": {"cell": {"a": 5.087, "b": 9.035, "c": 5.164, "beta": 108.77}, "sites": [["Li", "2a", 0, 0, 0], ["Li", "2d", 0, 0.5, 0.5], ["Li", "4g", 0, 0.3401, 0], ["Ir", "4h", 0, 0.1688, 0.5], ["O", "4i", 0.2305, 0, 0.7315], ["O", "8j", 0.25, 0.1703, 0.26]], "relaxed_in": "BEEF-vdW", "starting_structure": "a calculated one from the Open Quantum Materials Database"}, "notes_on_the_results": {"notes": ["Optical vibrations at Γ in cm⁻¹, each with the element that has the largest share of its kinetic energy: 73 (82% Ir), 155 (92% Ir), 165 (81% Ir), 168 (96% Li), 179 (94% Li), 221 (84% Li), 265 (93% Li), 266 (85% O), 267 (95% O), 277 (52% O), 295 (93% Li), 301 (93% Li), 305 (54% O), 310 (74% Li), 317 (97% Li), 318 (90% O), 334 (80% O), 359 (89% Li), 369 (76% Li), 378 (95% O), 408 (87% Li), 419 (92% O), 455 (89% O), 464 (80% O), 471 (86% O), 471 (68% O), 482 (84% O), 490 (94% O), 503 (99% O), 505 (98% O), 513 (97% O), 517 (57% O), 575 (100% O).", "Each element's frequency in cm⁻¹, if one of its atoms moved in every primitive cell, all in step, with the other atoms held, as a root mean square over sites and directions: Li 311, Ir 205 and O 420. The root mean square of all the frequencies at Γ, with the three acoustic ones as zero, is 357 cm⁻¹."]}, "run_times": {"this_calculation": ["VASP, BEEF-vdW forces in one displaced cell for Γ phonons, 26 runs (12 atoms, 900 k-points, spin-polarised): 8.8 to 36 min each on 16 vCPUs, summing to 11 h."]}}